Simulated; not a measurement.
{"formula": "HgGaAlSe2S2", "space_group": "C2", "property": "refractive index and optical absorption", "method": {"name": "r²SCAN+rVV10 by independent particles, moved to HSE06's gap, without excitons, local fields, phonons or spin–orbit coupling", "program": "dft", "known_error": "In our tests on 54 crystals with direct gaps over 1.2 eV, it missed the refractive index measured below the gap by 3% on average, while Abbe numbers were about a quarter too high, and absorption near the edge was often only half the measured."}, "notes": ["If p, d or f levels of Hg form a band edge, spin–orbit coupling mixes them, which can shrink the spread between polarisations.", "The onsets share the error of HSE06's gap. In our tests on 150 semiconductors to which it gave 1 to 4 eV, HSE06 missed the measured gap by 0.3 eV on average, and was up to about 1 eV too narrow in ionic ones.", "The remaining notes are on the crystal's structure and ground state.", "The gap in r²SCAN+rVV10 is typically 20 to 30% too narrow, by our tests."], "structure": {"cell": {"a": 7.913, "b": 10.413, "c": 5.618, "beta": 133.74}, "sites": [["Hg", "2a", 0, 0, 0], ["Ga", "2a", 0, 0.5031, 0], ["Al", "2b", 0, 0.7436, 0.5], ["Se", "4c", 0.2194, 0.358, 0.4617], ["S", "4c", 0.2215, 0.6371, 0.9852]], "relaxed_in": "r²SCAN+rVV10", "starting_structure": "a calculated one from the Open Quantum Materials Database"}, "values": {"refractive_index_at_long_wavelengths": 2.51, "electronic_permittivity": 6.3, "refractive_index_at_589_nm": 2.71, "refractive_index_at_589_nm_by_polarisation": {"along b": 2.66, "along a": 2.66, "perpendicular to the ab plane": 2.81}, "birefringence_at_long_wavelengths": 0.091, "birefringence_at_589_nm": 0.15, "abbe_number": null, "onset_of_direct_absorption_at_1_per_μm_eV": 2.46, "onset_above_band_gap_eV": 0.1, "onset_of_direct_absorption_at_10_per_μm_eV": 3.29, "direct_absorption_at_589_nm_per_μm": 0, "efficiency_of_an_ideal_solar_cell_0.5_μm_thick_by_direct_absorption_percent": 12.9}, "ground_state": {"method": "r²SCAN+rVV10", "program": "dft", "energy_above_hull_meV_per_atom": 31, "magnetic_order": "none"}, "notes_on_the_results": {"notes": ["Every transition is moved up by 0.56 eV, which makes the least direct gap 2.36 eV, as in HSE06. That is also its band gap.", "The transition across r²SCAN+rVV10's least direct gap, at Γ, is allowed: its Kane energy 2|p|²/m is 2.89 eV, as a mean over polarisations. Another strong transition lies only 0.12 eV higher, and isn't counted.", "Some polarisation reaches 1 per μm at 2.38 eV, and at 2.72 eV all of them do, a spread of 0.34 eV. The first polarisation lies at 4° from c and the last along b, 90° apart.", "Up to 9 eV, the mean ε₂, smoothed by 0.1 eV, has peaks of 6.9 at 3.9 eV, 6.8 at 4.7 eV and 8.6 at 6.6 eV.", "The mean index rises by 0.2225 from 656 to 486 nm, for an Abbe number of 7.7, which doesn't count, since the crystal absorbs at or near those wavelengths.", "Sunlight (AM1.5G) offers 8.0 mA/cm² above the band gap of 2.36 eV, of which a film 500 nm thick on a mirror, with no reflection at its front, absorbs 6.8. With only the radiative loss of a perfect absorber with that gap, a film's efficiency would be 12.9%."]}, "run_times": {"this_property": ["HSE06 single point with band energies (7 atoms, 60 k-points, bands at 5 k-points): 9 s on 16 vCPUs (AMD EPYC).", "r²SCAN+rVV10 single point with independent-particle optics (7 atoms, 5×5×5 k-mesh, 72 bands, k·p interpolation between the k-points): 67 s on 4 vCPUs (Intel Xeon).", "r²SCAN+rVV10 single point with independent-particle optics (7 atoms, 5×5×5 k-mesh, 1 k-point for the optics, 13 empty bands): 48 s on 4 vCPUs (Intel Xeon).", "Together these used 10 vCPU-minutes."]}}